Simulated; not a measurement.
{"fragment": "TaI5", "formula": "TaI5", "face": "TaSi₂(10-12)", "about": "Part of a network of reactions for the thermal atomic layer deposition of TaSi2 on itself. The slab was cut from the crystal at rev-vdW-DF2's lattice (a = 4.800, c = 6.586 Å), and is 7.6 Å thick, with its lowest 52% of atoms held and Si outermost. In rev-vdW-DF2 it had the lowest surface energy of 24 endings of 6 low-index faces that aren't polar, each in its smallest cell, at chemical potentials midway between those of the film's equilibria with its two neighbouring solids. In rev-vdW-DF2's tests of this slab with Cl, CO and an adatom, a finer k-mesh than the energies' moved an energy of adsorption by up to 0.009 eV (0.6%), a wider cell (where the site was the same) by 0.01 eV (0.7%), and more held layers by 0.06 eV (3.8%), where the percentages are of those energies' mean size.", "method": "Plane-wave PAW DFT. rev-vdW-DF2 made the structures and vibrations, from starts that learned potentials proposed, and r²SCAN+rVV10, optB88-vdW and RPBE are single points on those structures. optB88-vdW is close kin to rev-vdW-DF2, so their agreement shows little, and RPBE has no dispersion, so it binds large fragments too weakly. A star marks what is adsorbed. Each fragment is alone in its cell on a clean face, where a film that grows is crowded and rough. Energies are electronic, with no zero-point energy unless they say so. The slab is Ta27Si60, with its lowest 45 atoms held, in a cell of 1.53 nm² by 25 Å, with a dipole correction. Its k-mesh is 2×2 shifted for structures and 3×3 shifted for energies, which are extrapolated from a Gaussian smearing of 0.2 eV. Each energy had a search for lower electronic states. rev-vdW-DF2's also tested for a magnet, and the other methods have spin only where it found one. Free molecules and solids were relaxed in rev-vdW-DF2 too, in cells and meshes of their own, and each method has one cutoff for them and the slab. Atoms count as bonded within 1.22 times the sum of their covalent radii plus 0.1 Å, and hollows of different stacking aren't told apart. Wavenumbers are with the slab held still, so by the reduced mass the stretch of a bond to one of its atoms is too low, by up to about half where that atom is much the lighter.", "search": "The learned potential PET-MAD relaxed 112 starts, which were made by bringing the free molecule down onto the face, and as that could put its centre on the slab, 72 more that were docked. It then tried 96 changes to the lowest. Another learned potential relaxed 144 more starts. DFT relaxed 5 of the proposed structures.", "known_errors": ["Against 9 binding energies of H, O and small molecules on Ru, Rh and Ir, derived from measurements, the mean absolute error was 0.33 eV (29% of the mean size) in rev-vdW-DF2, 0.49 (43%) in r²SCAN+rVV10, 0.33 (29%) in optB88-vdW and 0.29 (25%) in RPBE. In rev-vdW-DF2, all of them were too strong. RPBE's error is mostly that of NH₃ and two alkanes, which it binds too weakly or not at all. In rev-vdW-DF2, 7 differences between them of over 0.2 eV (0.61 on average) were 25% off, and 100% had the right sign. So rev-vdW-DF2 missed our pass mark (0.2 eV and 25%, with differences under 50% off and 85% right in sign). Trends between faces are barely tested. No measured case had a halogen, a precursor or a large ligand, or was on Mo or a compound.", "In all 26 whole reactions that were checked against tabulated enthalpies (of metal halides, carbonyls and RuO₄), all four methods put the way from the gaseous precursor to the film too far uphill, by a mean 1.6 to 1.9 eV a molecule (47% to 57% of the mean size). Their spread doesn't show this error, and how it's shared among the steps is unknown.", "A random 75 early fragments were searched again, about three times as hard and from another seed. In rev-vdW-DF2 that found a state over 0.1 eV lower (3% of a mean formation energy) in 6 of them, by at most 0.8 eV. The larger ones among them had had about 50 to 65 starts on PET-MAD, where later ones have 112."], "first_starts_that_became_something_else_on_PET-MAD": {"TaI4* + I*": 7, "TaI3* + 2 I*": 2}, "adsorption_energy_eV": {"reaction": "TaI5(g) → TaI5*", "rev-vdW-DF2": -2.84, "r²SCAN+rVV10": -2.9, "optB88-vdW": -2.61, "RPBE": -0.81, "range": "2.09 eV, 91% of their mean size (0.29 eV without RPBE)", "signs": "agree"}, "formation_energy_eV": {"reaction": "Ta(solid) + 5 HI(g) → TaI5* + 2.5 H2(g)", "rev-vdW-DF2": -6.21, "r²SCAN+rVV10": -6.45, "optB88-vdW": -6.31, "RPBE": -3.96, "range": "2.49 eV, 43% of their mean size (0.24 eV without RPBE)", "signs": "agree"}, "desorption": {"about": "Whole, by detailed balance with an ideal gas, assuming that every collision sticks with no barrier, on 15 sites a nm². It may react sooner. The adsorbate's atoms vibrate harmonically on a rigid slab, with imaginary modes and those under 50 cm⁻¹ raised to that, which understates the entropy of what is loosely bound.", "°C": [200, 300, 400], "rev-vdW-DF2_zero_point_change_on_adsorbing_eV": 0.01, "free_energy_of_adsorption_at_10_Pa_eV": {"rev-vdW-DF2": [-1.38, -1.09, -0.8], "r²SCAN+rVV10": [-1.44, -1.15, -0.86], "optB88-vdW": [-1.15, -0.86, -0.57], "RPBE": [0.65, 0.94, 1.23]}, "log10_rate_constant_per_s": {"rev-vdW-DF2": [-11.2, -6.2, -2.6], "r²SCAN+rVV10": [-11.8, -6.7, -3.1], "optB88-vdW": [-8.8, -4.1, -0.9], "RPBE": [10.4, 11.7, 12.6], "range": [22.2, 18.4, 15.7], "range_without_RPBE": [3.0, 2.6, 2.2]}}, "in_rev-vdW-DF2": {"bonded": "Ta to 5 Si and 2 Ta; I to 1 Si (×2); I to 1 Ta (×2)", "bonds_to_the_slab_Å": {"Ta1–Si(s)": [2.55, 2.86, 3.08, 3.26, 3.27], "Ta1–Ta(s)": [3.38, 3.43], "I2–Si(s)": [2.6], "I3–Si(s)": [2.6], "I5–Ta(s)": [2.84], "I6–Ta(s)": [2.85]}, "own_bonds_Å": {"Ta1–I2": 3.05, "Ta1–I3": 3.04, "Ta1–I4": 3.0, "Ta1–I5": 2.93, "Ta1–I6": 2.9}, "bader_charge_e": -0.61, "bader_charges_e": {"Ta1": 1.23, "I2": -0.37, "I3": -0.36, "I4": -0.45, "I5": -0.32, "I6": -0.34}, "work_function_eV": {"clean": 4.94, "with_it": 5.21}, "d_band_centre_of_the_bonded_atoms_when_clean_eV": 0.62, "largest_move_of_a_slab_atom_Å": 0.46, "wavenumbers_cm-1": "30 35 41 46 67 70 72 74 81 85 88 116 118 122 124 127 138 143", "poses_and_their_eV_above_it_on_the_structures_mesh": [["Ta to 2 Si and 1 Ta; I to 1 Si and 1 Ta (×2); I to 1 Si (×2)", 0.0], ["Ta to 5 Si and 2 Ta; I to 1 Si (×2); I to 1 Ta (×2)", 0.0], ["Ta to 2 Si and 1 Ta; I to 1 Si and 2 Ta; I to 1 Ta (×2)", 0.25], ["Ta to 3 Si and 1 Ta; I to 1 Si and 1 Ta (×2); I to 1 Si (×2)", 0.29]], "structure_Å": "Ta1 0.00 0.00 1.38; I2 0.25 -2.86 2.40; I3 2.83 0.13 2.47; I4 -0.30 0.19 4.35; I5 -2.74 -0.80 2.06; I6 0.36 2.80 2.06; Si(s) 0.01 0.00 -1.48; Ta(s) 0.84 2.56 -0.74; Ta(s) -2.41 -1.04 -0.75; Si(s) 1.81 -1.51 -0.61; Si(s) 2.78 1.01 0.02; Si(s) -0.69 -2.87 -0.02; Si(s) -1.65 1.41 0.05"}, "doubts": ["Some of these results are doubtful; see the notes after them."], "notes_on_the_results": {"doubts": ["In DFT 1 of its 5 starts didn't stay whole, and the lowest of those became TaI4* + I*, so this minimum may be a high and short-lived one, whose energy is no guide to how strongly the face binds it."]}, "run_times": ["a search for a fragment's poses with the learned potential PET-MAD (93 atoms): 1,154 s on 16 vCPUs (AMD EPYC).", "relaxations with a learned potential, and not DFT (93 atoms): 22 s on one shared H100.", "rev-vdW-DF2 relaxation of a slab, 6 runs (87 to 93 atoms): 36 to 409 s each on 16 vCPUs (AMD EPYC).", "rev-vdW-DF2 single point on a slab, with a search for lower electronic states, 4 runs (87 to 93 atoms): 24 to 672 s each on 16 vCPUs (AMD EPYC).", "r²SCAN+rVV10 single point on a slab, with a search for lower electronic states, 2 runs (87 to 93 atoms): 135 to 388 s each on 16 vCPUs (AMD EPYC).", "optB88-vdW single point on a slab, with a search for lower electronic states, 2 runs (87 to 93 atoms): 43 to 101 s each on 16 vCPUs (AMD EPYC).", "RPBE single point on a slab, with a search for lower electronic states, 2 runs (87 to 93 atoms): 48 to 80 s each on 16 vCPUs (AMD EPYC).", "rev-vdW-DF2 force constants of an adsorbate by finite differences in the DFT code (93 atoms): 1,134 s on 16 vCPUs (AMD EPYC)."]}